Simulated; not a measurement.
{"series": "Loss of Cl from ScClₙ as a radical, in the gas", "what_changes": "the number of ligands, n", "about": "These values are gathered from the members' own records, and the series may have further members that aren't given here. A pair of members is compared in the methods that have both. The methods disagree on it if two put it in opposite orders, each by more than any stated margin, and it's otherwise too close to tell if one is within that margin. Signs are counted likewise. A percentage is null where the mean size is within the margin. Agreement between methods doesn't show that they're right.", "quantities": [{"quantity": "the reaction's enthalpy at 298 K, in kJ/mol", "methods_and_checks": ["Single points, in Gaussian bases, on PBE0-D3(BJ) structures, with shared vibrational and spin–orbit terms. CCSD(T) is in a triple-zeta basis, with MP2's correction to quadruple zeta. A member may never have been made. The check that follows covers only the members that are marked as within it. On 30 measured transition metals' bond enthalpies (nearly all to F, Cl or methyl, and none of them to Zr or Hf), ωB97M-V is off by a mean of 18 kJ/mol (4.8%), and passes the marks that were set beforehand."], "members": [{"member": "ScCl3", "ωB97M-V": 490.5, "PBE0-D3(BJ)": 492.3, "r²SCAN-D4": 503.3, "ωB97M(2)": 494.6, "CCSD(T)": 499.2}, {"member": "ScCl2", "note": "In ωB97M-V, ScCl is a mixture of spins (⟨S²⟩ is 0.41, against 0.00 for a pure singlet), and its energy isn't corrected for that. The methods disagree on the spin of ScCl: the triplet is lower in PBE0-D3(BJ) and r²SCAN-D4 and ωB97M(2). Every value is for the singlet.", "ωB97M-V": 488.4, "PBE0-D3(BJ)": 496.9, "r²SCAN-D4": 502.8, "ωB97M(2)": 493.0, "CCSD(T)": 484.3}, {"member": "ScCl", "note": "In ωB97M-V, ScCl is a mixture of spins (⟨S²⟩ is 0.41, against 0.00 for a pure singlet), and its energy isn't corrected for that. The methods disagree on the spin of ScCl: the triplet is lower in PBE0-D3(BJ) and r²SCAN-D4 and ωB97M(2). Every value is for the singlet. The DFT code warned of Sc in CCSD(T) (reference not lowest), so that method's value is less sure.", "ωB97M-V": 439.8, "PBE0-D3(BJ)": 451.8, "r²SCAN-D4": 481.0, "ωB97M(2)": 427.7, "CCSD(T)": 437.5}], "agreement": {"margin": 4.0, "all methods": {"on_each_member's_sign": {"agree": 3, "disagree": 0}, "on_each_pair's_order": {"agree": 2, "disagree": 1}}, "PBE0-D3(BJ) against ωB97M-V": {"on_each_member's_sign": {"agree": 3, "disagree": 0}, "on_each_pair's_order": {"agree": 2, "disagree": 0, "too_close_to_tell": 1}, "mean_difference": 7.43, "mean_absolute_difference_as_percent_of_the_mean_size": 1.6, "mean_absolute_difference_in_changes_between_members_as_percent_of_their_mean_size": 20.1}, "r²SCAN-D4 against ωB97M-V": {"on_each_member's_sign": {"agree": 3, "disagree": 0}, "on_each_pair's_order": {"agree": 2, "disagree": 0, "too_close_to_tell": 1}, "mean_difference": 22.8, "mean_absolute_difference_as_percent_of_the_mean_size": 4.8, "mean_absolute_difference_in_changes_between_members_as_percent_of_their_mean_size": 56.0}, "ωB97M(2) against ωB97M-V": {"on_each_member's_sign": {"agree": 3, "disagree": 0}, "on_each_pair's_order": {"agree": 2, "disagree": 0, "too_close_to_tell": 1}, "mean_difference": -1.13, "mean_absolute_difference_as_percent_of_the_mean_size": 1.5, "mean_absolute_difference_in_changes_between_members_as_percent_of_their_mean_size": 32.9}, "CCSD(T) against ωB97M-V": {"on_each_member's_sign": {"agree": 3, "disagree": 0}, "on_each_pair's_order": {"agree": 2, "disagree": 0, "too_close_to_tell": 1}, "mean_difference": 0.767, "mean_absolute_difference_as_percent_of_the_mean_size": 1.1, "mean_absolute_difference_in_changes_between_members_as_percent_of_their_mean_size": 25.2}}}, {"quantity": "the length of the bond that breaks, in Å", "methods_and_checks": ["Relaxed in PBE0-D3(BJ), in the DFT code. On 33 measured gas-phase bond lengths, PBE0-D3(BJ) is off by a mean of 0.009 Å (0.5%), and passes the marks that were set beforehand."], "members": [{"member": "ScCl3", "PBE0-D3(BJ)": 2.269}, {"member": "ScCl2", "PBE0-D3(BJ)": 2.284}, {"member": "ScCl", "PBE0-D3(BJ)": 2.251}]}]}